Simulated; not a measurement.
{"formula": "Rb2SrCl4", "space_group": "Pbam", "property": "band gap", "method": {"name": "HSE06, without phonons or spin–orbit coupling, but for the values that name the coupling", "program": "dft"}, "structure": {"cell": {"a": 8.042, "b": 12.842, "c": 4.523}, "sites": [["Rb", "4g", 0.0758, 0.3193, 0], ["Sr", "2b", 0, 0, 0.5], ["Cl", "4g", 0.2191, 0.051, 0], ["Cl", "4h", 0.1411, 0.7973, 0.5]], "relaxed_in": "r²SCAN+rVV10", "starting_structure": "a calculated one from the Alexandria database"}, "values": {"band_gap_eV": 6.35, "gap_type": "direct", "valence_top_at": "Γ", "conduction_bottom_at": "Γ", "least_direct_gap_eV": 6.35, "band_gap_with_spin_orbit_eV": 6.33}, "ground_state": {"method": "r²SCAN+rVV10", "program": "dft", "energy_above_hull_meV_per_atom": 19, "band_gap_eV": 5.53, "magnetic_order": "none"}, "notes_on_the_results": {"notes": ["The gap with spin–orbit coupling is HSE06's, less the 0.02 eV that the coupling takes from the gap in r²SCAN on this structure."], "on_the_method": {"known_error": "In our tests on 19 halides to which it gave over 6 eV, HSE06 was 2 eV narrower than the measured gap on average."}}, "run_times": {"this_property": ["HSE06 single point with band energies (14 atoms, 18 k-points, bands at 6 k-points): 14 s on 16 vCPUs (Intel Xeon).", "r²SCAN single point, 2 runs (14 atoms): 11 s (24 k-points) and 26 s (96 k-points) on 4 vCPUs (Intel Xeon).", "r²SCAN single point with band energies (14 atoms, 24 k-points, bands at 44 k-points): 6 s on 16 vCPUs (AMD EPYC).", "r²SCAN single point with band energies (14 atoms, 24 k-points, bands at 4 k-points): 15 s on 4 vCPUs (Intel Xeon).", "r²SCAN+SOC single point with band energies (14 atoms, 24 k-points, with a search for the band edges over many further k-points): 9 s on 16 vCPUs (AMD EPYC).", "Together these used 11 vCPU-minutes.", "Of these, the runs added for a study of the band edges with spin–orbit coupling (methods run: r²SCAN, r²SCAN+SOC) used 7.5 vCPU-minutes.", "A calculation may also rest on runs that weren't added for it."]}}